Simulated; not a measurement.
{"formula": "Mg8Ir2Zn", "space_group": "C2/m", "property": "optical response and colour of a metal", "method": {"name": "r²SCAN", "program": "dft", "known_error": "In our tests on 21 metals, its reflectance near 633 nm missed the measured one by 4 percentage points in the median, but by 19 to 28 in copper, TiN and AuAl₂, and in an earlier test by 38 in VN."}, "notes": ["The spectrum is that of independent particles, without local fields or spin–orbit coupling. The free electrons' damping isn't calculated, but taken as 0.1 eV. The transitions between bands are smeared by 0.1 eV, and their lifetimes, which would smooth peaks and dips, are left out.", "A reflectance is a flat surface's at normal incidence, and the colour is that of its mirror reflection in daylight. They and ε are means over polarisations. The film is free-standing and has that mean ε, and the sunlight is AM1.5G. The sphere is far smaller than the wavelength, and a value for a range is a mean over photon energy.", "The lowest plasmon is taken as the first energy at which ε₁ rises through zero with an ε₂ under 2, or under 5 if that zero is sharp. The strongest peak of energy loss can lie far higher. Over 8 eV ε₁ often grazes zero, so the plasmon can be many eV wide, and another zero could have counted. Its energy hasn't been tested against measurement."], "structure": {"cell": {"a": 14.461, "b": 4.439, "c": 6.748, "beta": 112.88}, "sites": [["Mg", "4i", 0.1208, 0, 0.4512], ["Mg", "4i", 0.1761, 0, 0.9166], ["Mg", "4i", 0.3321, 0, 0.7653], ["Mg", "4i", 0.4663, 0, 0.2676], ["Ir", "4i", 0.2956, 0, 0.3389], ["Zn", "2a", 0, 0, 0]], "relaxed_in": "r²SCAN", "starting_structure": "a calculated one from the Alexandria database"}, "values": {"unscreened_plasma_energy_of_free_electrons_eV": 4.34, "least_unscreened_plasma_energy_over_polarisations_eV": 3.51, "polarisation_of_plasmon_and_onset": "in the direction in which the crystal conducts best", "lowest_plasmon_eV": 13.09, "interband_onset_eV": null, "reflectance_percent": {"450 nm": 63, "550 nm": 66, "633 nm": 64, "650 nm": 64}, "permittivity_at_633_nm": {"ε1": -8.2, "ε2": 25}, "interband_ε2": {"0.5 eV": 68, "0.75 eV": 57, "1 eV": 39, "1.25 eV": 34, "1.5 eV": 29, "2 eV": 24, "3 eV": 11, "5 eV": 4.3}, "plasmonic_quality_−ε1/ε2_at_633_nm": 0.32, "colour_CIELAB": {"L*": 84, "a*": -1, "b*": 2, "C*": 2}, "sunlight_absorbed_by_an_opaque_piece_percent": 34, "daylight_through_a_10_nm_film_percent": 20, "width_of_hyperbolic_range_eV": 0.0, "absorption_of_a_small_sphere_in_water_um2_per_um3": {"400 to 700 nm": 15, "700 to 1350 nm": 4.3}, "mean_interband_ε2_from_800_to_2500_nm": 44}, "ground_state": {"method": "r²SCAN", "program": "dft", "energy_above_hull_meV_per_atom": 55, "magnetic_order": "none"}, "notes_on_the_results": {"notes": ["The free electrons' plasma energy is 4.34 eV (4.9 along b, 4.4 nearly perpendicular to the ab plane and 3.5 at 9° from a). The plasmon is given for light polarised in the direction in which the crystal conducts best. With the transitions between bands, the lowest plasmon lies at 13.09 eV, where that polarisation's ε₁ rises through zero and ε₂, with the free electrons' part, is 0.67.", "For light polarised in the direction in which the crystal conducts best, the ε₂ of the transitions between bands is already over 1 at 0.3 eV, the lowest energy that is looked at, so no onset is given. A clear window, in which it stays under 1 just above the plasmon, is looked for only where the plasmon lies under 5 eV.", "At 633 nm, depending on the polarisation, the reflectance runs from 63 to 65%, a contrast of 2 points.", "The absorption of a small sphere of it in water has no strong, clear peak between 0.5 and 5 eV, but rises to 125 μm² per μm³ by 5 eV. The sphere's plasmon needs ε₁ near −3.5 and a small ε₂.", "From 1.01 eV to 1.58 eV, ε₁ is negative for one polarisation and positive for another. But to count as hyperbolic it has to be larger in size than ε₂ in both, and no such range is 0.05 eV wide. Within that stretch it comes nearest at 1.12 eV, where ε is −25 + 43i at 44° from c and 4.0 + 37i at 21° from a."]}, "run_times": {"this_property": ["r²SCAN single point with independent-particle optics (11 atoms, 320 k-points, 80-point k-mesh for the optics, 133 bands, k·p interpolation between the k-points): 35 s on 16 vCPUs (AMD EPYC)."]}}